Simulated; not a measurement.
{"formula": "TlNiTcF6", "space_group": "Imma", "property": "magnetic ground state among collinear orders", "method": {"name": "r²SCAN+U (U = 2.4 eV on Ni)", "program": "dft", "known_error": "On oxides and halides with a U in our tests, it told rightly whether a magnet has a net moment or is an antiferromagnet in 158 of 184, missed measured ordered moments by 0.3 μB on average, and gave an order to 10 of 11 that really have none. Its competing phases and elements may have used any of our builds. Put on one zero, their energies agreed within 0.13 meV per atom in nine of ten, but about one magnetic run in fifty ended in another state."}, "notes": ["The moments are spins alone, and a site's is that within a sphere whose radius is about 0.4 of its atom's shortest bond. That holds only a third to three quarters of a 4d or 5d ion's spin.", "A label such as F3 counts that element's sites, in the structure's order.", "The values with spin–orbit coupling rest on a further run, with no atom moved and the spins started along c. All the others leave it out."], "caution": "Some of these results are doubtful; see the notes after them.", "values": {"magnetic_order": "antiferromagnetic", "kind_of_order_is_decided_in_this_method": true, "net_moment_μB_per_formula_unit": 0.0, "site_moments_μB": {"Ni": [1.73, -1.73], "Tc": [1.23, -1.23], "F3": [0.06, -0.06, 0.0]}, "with_spin_orbit": {"sizes_of_spin_moments_μB": {"Ni": 1.73, "Tc": 1.23}}, "without_it_on_the_same_k_points": {"sizes_of_spin_moments_μB": {"Ni": 1.73, "Tc": 1.23}}, "list_of_orders": [{"order": "the ground state's order (spins opposed in all of the Tc–Tc pairs at 3.64 Å, half of the Ni–Tc pairs at 3.66 Å, all of the Ni–Ni pairs at 3.68 Å and all at 6.34 Å)", "energy_meV_per_magnetic_atom": -16.2}, {"order": "spins opposed in all of the Tc–Tc pairs at 3.64 Å, half of the Ni–Tc pairs at 3.66 Å, all of the Ni–Ni pairs at 3.68 Å and none at 6.34 Å", "energy_meV_per_magnetic_atom": -15.6}, {"order": "spins opposed in half of the Tc–Tc pairs at 3.64 Å, 3/4 of the Ni–Tc pairs at 3.66 Å, half of the Ni–Ni pairs at 3.68 Å and half at 6.34 Å", "energy_meV_per_magnetic_atom": -14.0}, {"order": "Ni opposed to Tc (spins opposed in none of the Tc–Tc pairs at 3.64 Å, all of the Ni–Tc pairs at 3.66 Å, none of the Ni–Ni pairs at 3.68 Å and none at 6.34 Å)", "energy_meV_per_magnetic_atom": -12.6}, {"order": "parallel spins", "energy_meV_per_magnetic_atom": 0}]}, "structure": {"cell": {"a": 7.304, "b": 7.357, "c": 10.362}, "sites": [["Tl", "4e", 0, 0.25, 0.6733], ["Ni", "4a", 0, 0, 0], ["Tc", "4c", 0.25, 0.25, 0.25], ["F", "4e", 0, 0.25, 0.3367], ["F", "4e", 0, 0.25, 0.9339], ["F", "16j", 0.199, 0.0421, 0.1303]], "relaxed_in": "r²SCAN+U (U = 2.4 eV on Ni)", "starting_structure": "a calculated one from the Alexandria database"}, "ground_state": {"method": "r²SCAN+U", "program": "dft", "energy_above_hull_meV_per_atom": 110}, "notes_on_the_results": {"notes": ["By their coarse meshes of k-points, the list's energies can be several meV off.", "Spins are opposed in all of the Tc–Tc pairs at 3.65 Å and in half of the Ni–Tc pairs at 3.66 Å. The spins form alternating (110) layers, 2.6 Å apart.", "This is the lowest state found from 12 collinear starts. The list's distances and energies, per Ni or Tc atom, are from rougher runs with fewer k-points, on the structure relaxed from parallel spins. With the two compared states relaxed and with the full k-points, this state lies 16.9 meV per Ni or Tc atom below parallel spins. The list leaves out further states, from −12.4 up.", "In its magnetic order, a distortion shifts atoms by up to 0.02 Å, which is averaged out in the structure that is given.", "The crystal has moments on Tc, which has no U, and in our tests on such compounds the gap in r²SCAN+U was typically a third of HSE06's."]}}